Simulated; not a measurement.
{"formula": "Cs2GaSb2", "space_group": "Pnma", "property": "effective masses", "method": {"name": "r²SCAN+rVV10 without spin–orbit coupling or phonons, as the bare bands' conductivity masses, averaged over each edge's carriers at 300 K", "program": "The DFT code and BoltzTraP2 26.3.1", "known_error": "In our tests against HSE06 with spin–orbit coupling, r²SCAN's mean masses were 8% off for the electrons of 12 semiconductors and 13% off for the holes of nine, which were mostly too light."}, "notes": ["A carrier's mass is the harmonic mean over directions.", "The distance to the next band is the least at one k-point, among the states within 0.1 eV of the edge.", "Coordinates of k are in the reciprocal axes of the conventional cell.", "The remaining notes are on the crystal's structure and ground state.", "Without spin–orbit coupling, a narrow gap in r²SCAN+rVV10 of a compound of Sb, Te, Hg or Tl can be too wide as well as too narrow."], "values": {"electron_mass_mₑ": 0.58, "electron_masses_by_direction_mₑ": {"along c": 0.31, "along a": 0.75, "along b": 1.5}, "electron_density_of_states_mass_mₑ": 1.1, "effective_density_of_conduction_states_at_300_K_per_cm3": 2.9e+19, "conduction_bottom_at": "near k = (0, 0, 0.12)", "distance_to_the_next_conduction_band_eV": 0.02, "hole_mass_mₑ": 1.3, "hole_masses_by_direction_mₑ": {"along c": 0.64, "along b": 2.4, "along a": 3.5}, "hole_density_of_states_mass_mₑ": 2.4, "effective_density_of_valence_states_at_300_K_per_cm3": 9.1e+19, "valence_top_at": "near k = (0, 0, 0.17)", "distance_to_the_next_valence_band_eV": 0.0}, "structure": {"cell": {"a": 18.035, "b": 11.115, "c": 8.343}, "sites": [["Cs", "8d", 0.1304, 0.0323, 0.1223], ["Cs", "8d", 0.138, 0.056, 0.6301], ["Ga", "4c", 0.4206, 0.25, 0.3607], ["Ga", "4c", 0.4219, 0.25, 0.8914], ["Sb", "4c", 0.0122, 0.25, 0.3723], ["Sb", "4c", 0.2804, 0.25, 0.3], ["Sb", "4c", 0.2815, 0.25, 0.952], ["Sb", "4c", 0.4961, 0.25, 0.6248]], "relaxed_in": "r²SCAN+rVV10", "starting_structure": "a measured one from the Crystallography Open Database"}, "ground_state": {"method": "r²SCAN+rVV10", "program": "dft", "energy_above_hull_meV_per_atom": 0, "magnetic_order": "none"}, "run_times": {"this_property": ["r²SCAN+rVV10 single point with band energies, 7 runs (40 atoms, 8 k-points): from 16 s (bands at 1 k-point) to 12 min (bands at 320 k-points) on 16 vCPUs (Intel Xeon), summing to 44 min.", "BoltzTraP2, band interpolation and Boltzmann transport (40 atoms, 12 bands, 563 irreducible k-points): 4 s on 4 vCPUs (Intel Xeon).", "Together these used 12 vCPU-hours."]}}